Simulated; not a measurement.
{"formula": "Ag2SiTe2Se", "space_group": "Cmc2_1", "property": "band gap under pressure", "method": {"name": "r²SCAN+rVV10, from cells of slightly less and more volume with the shape and atoms relaxed, at 0 K", "program": "dft", "known_error": "In our tests of r²SCAN on nine mostly stiff crystals without moments, the gap's dE/d ln V was on average 1.0 eV from the measured one and its dE/dP 7 meV per GPa, though a soft crystal's error per GPa can be many times that."}, "notes": ["The slopes leave out spin–orbit coupling, which can change them.", "The remaining notes are on the crystal's structure and ground state.", "r²SCAN+rVV10 puts Cu's and Ag's filled d levels too high, so such a compound's gap is typically 0.6 to 1.1 eV too narrow, and can close."], "structure": {"cell": {"a": 13.035, "b": 7.463, "c": 6.873}, "sites": [["Ag", "8b", 0.1475, 0.1585, 0], ["Si", "4a", 0, 0.355, 0.4885], ["Te", "8b", 0.1591, 0.1973, 0.3965], ["Se", "4a", 0, 0.3593, 0.8442]], "relaxed_in": "r²SCAN+rVV10", "starting_structure": "a calculated one from the Alexandria database"}, "values": {"gap_slope_with_pressure_meV_per_GPa": 49.8, "gap_slope_with_log_volume_eV": -2.43, "least_direct_gap_slope_with_log_volume_eV": -2.99, "hydrostatic_bulk_modulus_GPa": 48.8}, "ground_state": {"method": "r²SCAN+rVV10", "program": "dft", "energy_above_hull_meV_per_atom": 69, "band_gap_eV": 0.66, "band_gap_with_spin_orbit_eV": 0.61, "magnetic_order": "none"}, "notes_on_the_results": {"notes": ["With 2% less and more volume (steps of 0.02 in ln V), and the shape and atoms relaxed, the pressure changes by +1.01 and −0.94 GPa, which is a bulk modulus of 48.8 GPa. Each 1% of volume changes a by 0.43%, b by 0.28% and c by 0.29%.", "The r²SCAN+rVV10 gap changes by +50 meV when squeezed and by −47 meV when stretched, so dE/d ln V is −2.43 eV and dE/dP is 49.8 meV per GPa.", "The least direct gap changes by +62 meV when squeezed and by −57 meV when stretched, so its dE/d ln V is −2.99 eV and its dE/dP is 61.4 meV per GPa."]}, "run_times": {"this_property": ["r²SCAN+rVV10 relaxation in a fixed cell, 8 runs (12 atoms, 120 k-points): from 16 s (1 step) to 40 s (5 steps) on 16 vCPUs (AMD EPYC), summing to 4.2 min.", "r²SCAN+rVV10 single point with band energies, 3 runs (12 atoms, 72 k-points, bands at 40 k-points): 15 to 16 s each on 16 vCPUs (AMD EPYC), summing to 47 s.", "Together these used 80 vCPU-minutes."]}}